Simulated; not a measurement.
{"formula": "Zr5Ni4P4", "space_group": "I4/m", "property": "optical response and colour of a metal", "method": {"name": "r²SCAN", "program": "dft", "known_error": "In our tests on 21 metals, its reflectance near 633 nm missed the measured one by 4 percentage points in the median, but by 19 to 28 in copper, TiN and AuAl₂, and in an earlier test by 38 in VN."}, "notes": ["The spectrum is that of independent particles, without local fields or spin–orbit coupling. The free electrons' damping isn't calculated, but taken as 0.1 eV. The transitions between bands are smeared by 0.1 eV, and their lifetimes, which would smooth peaks and dips, are left out.", "A reflectance is a flat surface's at normal incidence, and the colour is that of its mirror reflection in daylight. They and ε are means over polarisations. The film is free-standing and has that mean ε, and the sunlight is AM1.5G. The sphere is far smaller than the wavelength, and a value for a range is a mean over photon energy.", "The lowest plasmon is taken as the first energy at which ε₁ rises through zero with an ε₂ under 2, or under 5 if that zero is sharp. The strongest peak of energy loss can lie far higher. Over 8 eV ε₁ often grazes zero, so the plasmon can be many eV wide, and another zero could have counted. Its energy hasn't been tested against measurement."], "values": {"unscreened_plasma_energy_of_free_electrons_eV": 2.88, "least_unscreened_plasma_energy_over_polarisations_eV": 2.53, "polarisation_of_plasmon_and_onset": "along c", "lowest_plasmon_eV": 19.57, "interband_onset_eV": null, "reflectance_percent": {"450 nm": 42, "550 nm": 46, "633 nm": 50, "650 nm": 50}, "permittivity_at_633_nm": {"ε1": 2.8, "ε2": 19}, "interband_ε2": {"0.5 eV": 60, "0.75 eV": 45, "1 eV": 30, "1.25 eV": 23, "1.5 eV": 21, "2 eV": 18, "3 eV": 13, "5 eV": 10}, "colour_CIELAB": {"L*": 74, "a*": 2, "b*": 5, "C*": 6}, "sunlight_absorbed_by_an_opaque_piece_percent": 47, "daylight_through_a_10_nm_film_percent": 29, "width_of_hyperbolic_range_eV": 0.0, "absorption_of_a_small_sphere_in_water_um2_per_um3": {"400 to 700 nm": 14, "700 to 1350 nm": 6.1}, "mean_interband_ε2_from_800_to_2500_nm": 34}, "structure": {"cell": {"a": 10.304, "c": 3.625}, "sites": [["Zr", "2a", 0, 0, 0], ["Zr", "8h", 0.2972, 0.3701, 0], ["Ni", "8h", 0.1068, 0.579, 0], ["P", "8h", 0.0554, 0.2626, 0]], "relaxed_in": "r²SCAN", "starting_structure": "a calculated one, made by putting other elements into a structure from the Materials Project or the Crystallography Open Database and relaxing it with the learned potential PET-OMat"}, "ground_state": {"method": "r²SCAN", "program": "dft", "energy_above_hull_meV_per_atom": 79, "magnetic_order": "none"}, "notes_on_the_results": {"notes": ["The free electrons' plasma energy is 2.88 eV (2.5 across c and 3.5 along c). The plasmon is given for light polarised along c, where the crystal conducts best. That polarisation's ε₁ first rises through zero at 1.24 eV, but with an ε₂ of 17 that is too damped to count as a plasmon. The lowest zero that is sharp, or has little loss, is the plasmon at 19.57 eV.", "For light polarised along c, the ε₂ of the transitions between bands is already over 1 at 0.3 eV, the lowest energy that is looked at, so no onset is given. A clear window, in which it stays under 1 just above the plasmon, is looked for only where the plasmon lies under 5 eV.", "At 633 nm, depending on the polarisation, it reflects 52% across c and 48% along c, a contrast of 3 points by the unrounded values.", "The absorption of a small sphere of it in water has no strong, clear peak between 0.5 and 5 eV, but rises to 41 μm² per μm³ by 5 eV. The sphere's plasmon needs ε₁ near −3.5 and a small ε₂.", "From 1.44 eV to 1.57 eV, ε₁ is negative for one polarisation and positive for another, and that is the widest of several such stretches. But to count as hyperbolic it has to be larger in size than ε₂ in both, and no such range is 0.05 eV wide. Within that stretch it comes nearest at 1.52 eV, where ε is −0.69 + 22i across c and 6.3 + 18i along c."]}, "run_times": {"this_property": ["r²SCAN single point with independent-particle optics (13 atoms, 324 k-points, 162-point k-mesh for the optics, 181 bands, k·p interpolation between the k-points): 1.9 min on 4 vCPUs (AMD EPYC)."]}}